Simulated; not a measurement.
{"formula": "HgZn2S3", "space_group": "Fdd2", "property": "point defect", "of": {"defect": "S vacancy", "site": ["S", "16b", 0.0161, 0.4207, 0.6224]}, "method": {"name": "HSE06 supercell at one k-point, with the atoms held where r²SCAN left them after a search in PBEsol, and corrected for its size", "program": "VASP 6.6.1, with our DFT code for the band gap and the permittivities, and pydefect 0.10.1 for the correction", "known_error": "Seven anion vacancies' levels were 0.5 eV from measured ones on average."}, "notes": ["Charges from +2 to 0 were calculated, in a supercell of 72 atoms whose images lie 11.1 Å apart. There, at one mean-value k-point, away from Γ, VASP relaxed nine defect structures with PBEsol, and then, with r²SCAN, the best at each charge that the defect held. A relaxation stops, often at its first step in the second functional, once it is predicted to gain under 4 meV more in the first or 8 meV in the second, and that gain is counted. One that runs out of steps may have up to 50 meV left. The size correction (after Kumagai and Oba) uses a static permittivity of 11.5 to 12.2 by axis. Of three sites it is on the one that is lowest at a charge of +2, by 0.22 and 0.28 eV in PBEsol. Its other charges were started only there, and on another site its levels may differ.", "VASP then ran HSE06 on four of the defect's structures and on the perfect cell, with the atoms held. Those are the states that were stable in r²SCAN or might become so, and the hybrid hasn't tested any other charge. The valence-band top is the perfect cell's highest level, moved by r²SCAN's step from its k-point to the true top, and the gap of 2.1 eV is HSE06's by our DFT code. These values leave out spin–orbit coupling, which hardly changes the ground state's gap.", "The remaining notes are on the crystal's structure and ground state.", "The gap in r²SCAN is typically 20 to 30% too narrow, by our tests."], "caution": "Some of these results are doubtful; see the notes after them.", "structure": {"cell": {"a": 7.88, "b": 23.652, "c": 11.056}, "sites": [["Hg", "16b", 0.0033, 0.1707, 0], ["Zn", "8a", 0, 0, 0.4993], ["Zn", "8a", 0, 0, 0.9994], ["Zn", "16b", 0.0003, 0.165, 0.4996], ["S", "16b", 0.0012, 0.2584, 0.1338], ["S", "16b", 0.0161, 0.4207, 0.6224], ["S", "16b", 0.0174, 0.0824, 0.617]], "relaxed_in": "r²SCAN", "starting_structure": "a calculated one from the Alexandria database"}, "values": {"host_band_gap_eV": 2.11, "stable_charges": [2, 0], "further_charges_may_be_stable": true, "transition_levels": [{"charges": "+2/0", "above_valence_band_eV": 0.97, "below_conduction_band_eV": 1.14}]}, "ground_state": {"method": "r²SCAN", "program": "our DFT code", "energy_above_hull_meV_per_atom": 21, "magnetic_order": "none"}, "notes_on_the_results": {"notes": ["As the Fermi level rises through the gap, the defect's charge goes from +2 to 0. (+2/0) lies 0.97 eV above the valence-band top and 1.14 eV below the conduction-band bottom. It takes more than one electron at once (negative U), and there the charge +1 lies 0.63 eV higher. No negative state was found to be stable in the gap.", "Counting from the valence-band top, the study from r²SCAN's energies, in the same gap, has (+2/0) at 0.85 eV.", "At a charge of +2, its 2 nearest Zn (at first 2.32 Å away) move about 0.55 Å outwards, and its 2 nearest Hg (at first 2.55 Å away) move about 0.5 Å outwards. At a charge of 0, its 2 nearest Zn (at first 2.32 Å away) move about 0.35 Å outwards, and its 2 nearest Hg (at first 2.55 Å away) move about 0.85 Å inwards.", "No run was made at a negative charge, since the search stops where PBEsol shows no level of the defect's own for more electrons, so such a state isn't ruled out."]}, "run_times": {"this_property": ["Our DFT code, r²SCAN single point (24 atoms, 25 k-points): 24 s on 4 vCPUs (AMD EPYC).", "Our DFT code, HSE06 single point (24 atoms, 32 k-points): 2.3 min on 32 vCPUs (AMD EPYC).", "Our DFT code, r²SCAN single point with band energies (24 atoms, 48 k-points, bands at 4 k-points): 37 s on 4 vCPUs (AMD EPYC).", "Our DFT code, r²SCAN DFPT Γ-point phonons, permittivity and Born charges with their ground state (24 atoms, 48 k-points, further k-points of its own for the field's response): 6.1 min on 16 vCPUs (AMD EPYC).", "pydefect, finite-size charge corrections, 17 runs: 2 to 4 s each on 4 vCPUs, summing to 46 s.", "Its runs, timed or not, include those on the perfect crystal, and the semilocal search for the defect's structures."]}}